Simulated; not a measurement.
{"material": "amorphous La₇₃Hf₂₇ oxynitride with 6% N", "nominal_atomic_percent": {"Hf": 10.44, "La": 28.21, "N": 3.68, "O": 57.67}, "how_its_cells_were_made": "The learned potential PET-MAD-S 1.6 cooled 6 melts of about 99 atoms (starting temperature 4200 to 4500 K) at 93 to 290 K/ps, with its pressure corrected to DFT's, to 45% of their starting temperature, and then to 300 K in a few ps. VASP, in r²SCAN+rVV10 without spin, then relaxed each glass's atoms and volume at 0 K. Springs kept the hot anions from pairing. So fast a quench leaves more disorder than a real glass has, and the composition may really crystallise or unmix.", "cell": "Number 4 of 6. One cell's values scatter about the glass's.", "atoms_in_the_cell": {"Hf": 11, "La": 28, "N": 4, "O": 58}, "structure": {"method": "A learned potential's quench, last relaxed in r²SCAN+rVV10 by our DFT code.", "cubic_cell_side_angstrom": 11.683, "positions_angstrom": {"Hf": [[2.5, 6.45, 9.88], [4.36, 10.22, 11.59], [8.38, 6.85, 0.42], [2.02, 8.12, 0.68], [8.52, 6.32, 8.02], [7.47, 10.16, 8.2], [7.41, 11.15, 11.27], [1.43, 3.24, 4.6], [2.04, 0.07, 6.19], [3.6, 1.5, 11.25], [2.26, 0.68, 2.58]], "La": [[7.99, 2.52, 8.95], [5.77, 4.66, 0.45], [7.3, 5.43, 3.58], [5.86, 1.28, 1.96], [7.89, 0.39, 5.39], [1.52, 9.07, 4.17], [9.09, 8.52, 5.31], [10.98, 0.41, 3.98], [5.78, 8.3, 2.4], [10.69, 0.18, 7.8], [4.9, 10.3, 5.13], [4.84, 2.76, 5.22], [11.62, 0.44, 11.34], [10.94, 4.51, 10.28], [11.2, 6.17, 2.55], [9.56, 3.78, 5.73], [1.45, 2.71, 8.07], [10.71, 8.37, 10.16], [2.01, 9.79, 8.97], [10.07, 9.65, 1.87], [5.58, 7.55, 9.74], [5.68, 7.07, 6.34], [4.76, 0.51, 8.35], [0.54, 6.32, 7.03], [4.82, 4.26, 8.55], [3.3, 6.05, 4.05], [9.26, 2.8, 1.87], [1.82, 3.95, 1.11]], "N": [[3.37, 8.43, 10.6], [6.23, 11.0, 6.98], [1.49, 6.21, 11.64], [11.19, 2.28, 9.62]], "O": [[8.82, 9.73, 11.51], [3.03, 11.3, 10.44], [1.41, 0.32, 8.11], [10.31, 7.4, 0.72], [3.9, 6.68, 8.12], [1.68, 7.14, 5.41], [6.56, 5.75, 8.25], [1.7, 7.43, 2.55], [9.57, 4.71, 3.5], [5.46, 5.11, 5.2], [5.39, 0.59, 10.97], [8.13, 0.07, 9.4], [8.21, 6.08, 5.92], [1.78, 1.59, 0.56], [10.32, 0.45, 1.5], [2.86, 4.05, 5.74], [9.08, 1.76, 6.93], [3.16, 2.31, 3.57], [11.27, 10.48, 9.5], [5.16, 6.06, 2.47], [7.32, 8.19, 7.88], [3.66, 9.14, 1.47], [6.41, 7.18, 0.15], [6.15, 10.34, 1.02], [11.17, 3.97, 0.83], [4.08, 8.22, 4.4], [0.71, 1.68, 5.8], [6.36, 3.55, 10.13], [6.07, 2.41, 7.45], [0.35, 10.63, 5.79], [3.37, 2.41, 9.49], [0.86, 10.91, 2.61], [3.78, 0.14, 1.33], [1.02, 7.68, 8.96], [0.7, 2.04, 3.04], [0.55, 9.36, 0.16], [1.42, 4.74, 3.22], [8.86, 6.75, 10.06], [4.22, 5.47, 10.51], [9.11, 10.55, 3.95], [9.37, 4.51, 8.23], [7.77, 1.14, 0.61], [1.35, 4.91, 8.95], [10.84, 8.21, 3.72], [2.83, 11.31, 4.32], [3.47, 1.48, 6.65], [6.04, 9.96, 9.93], [3.31, 10.35, 6.99], [9.0, 10.41, 6.91], [4.18, 2.96, 0.81], [6.77, 3.33, 2.62], [9.21, 1.98, 4.11], [0.06, 4.28, 5.81], [8.25, 4.96, 0.78], [6.74, 8.59, 4.79], [8.09, 7.46, 2.38], [5.86, 0.66, 4.23], [10.16, 7.43, 7.5]]}}, "density": {"method": "The volume that VASP's r²SCAN+rVV10 gave after the learned potential's quench.", "known_error": "It was 4% from the measured density (root mean square) in 45 oxide glasses and dense films.", "g_per_cm3": 7.12}, "thermal_conductivity": {"method": "Calculated by the harmonic theory of Allen and Feldman, in r²SCAN+rVV10 without spin, by our plane-wave PAW DFT code. That relaxed the cell's atoms again at its volume, to 0.003 eV/Å, and found its force constants by perturbation theory, at 500 eV and Γ. They were interpolated to 4×4×4 wavevectors, with the long-ranged forces of the Born charges. A mode's diffusivity sums its couplings to the others by the heat flux, and we gave that sum's delta function a Gaussian's standard deviation of 0.83 meV, which is four spacings of the lower half of the modes. The modes have Bose–Einstein statistics, and the structure is frozen at every temperature. Anharmonicity, the long free paths of sound waves, any electrons' heat and a film's interfaces are left out.", "known_error": "It usually reads low, and it failed its check on films. For about 55 bulk oxide glasses at room temperature, it gave a median 0.8 of the measured value, and 0.65 to 1.1 for eight in ten. About a quarter of those were measured as diffusivities, which we multiplied by our own heat capacities. For 19 oxide and nitride films the median was 0.8 too, but that range was 0.5 to 1.6, and it predicted the changes between one laboratory's films no better than assuming none. In–Zn and In–Ga–Zn oxides read 0.45 to 0.75, and no oxide of Hf or Zr could be checked. Other temperatures are nearly unchecked, and the cold values can be much lower still, as Si₃N₄'s was at 100 K.", "at_300_k_w_per_m_k": 0.765, "along_x_y_and_z_at_300_k_w_per_m_k": [0.728, 0.799, 0.77], "by_temperature_w_per_m_k": {"100 K": 0.439, "150 K": 0.576, "200 K": 0.667, "250 K": 0.726, "300 K": 0.765, "400 K": 0.811, "500 K": 0.836, "600 K": 0.85}}, "dielectric_response": {"method": "Perturbation theory in r²SCAN+rVV10 by our DFT code, on a shifted 2×2×2 mesh, with the ions' part from the harmonic modes at Γ. One soft mode can dominate that part in a cell.", "known_error": "These weren't themselves checked against measurements. In 356 oxide cells both constants were a median 2% above those of a method in VASP, whose static constant erred by about 25% against measured oxides. That one was 1.6 to 1.8 times too high for five of nine films with much La or Zr, and only 0.4 to 0.6 of the four highest measured constants, those of Nb₂O₅, SrTa₂O₆, LaLuO₃ and a bismuth borate.", "electronic_dielectric_constant": 4.52, "static_dielectric_constant": 26.4, "mean_born_charges_e": {"Hf": 4.64, "La": 4.12, "N": -3.17, "O": -2.65}}, "notes_on_the_results": {"remarks": ["1 of the 6 melts showed Bragg peaks at first, and ended amorphous only when cooled again, faster."]}, "run_times": ["r²SCAN+rVV10 relaxation, perturbation theory with a field and Allen–Feldman sums in our DFT code (101 atoms): 975 s on 16 vCPUs (AMD EPYC)."]}